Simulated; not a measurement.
{"formula": "BeO", "space_group": "F-43m", "property": "piezoelectric response", "method": {"name": "r²SCAN, from the Berry phases and stresses of strained cells, the Born charges and the vibrations at Γ, at 0 K", "program": "dft", "known_error": "In our tests of r²SCAN on three crystals like wurtzite, d₃₃ was 2 to 20% from the measured one, and a soft crystal's coefficients, or those whose electrons' and atoms' parts largely cancel, can be much further off."}, "notes": ["The coefficients are the independent ones of one domain, in Voigt's notation, with x along a and y in the plane of a and b. e is for a held strain, and d for a free crystal.", "The remaining notes are on the crystal's structure and ground state.", "The gap in r²SCAN is typically 20 to 30% too narrow, by our tests."], "caution": "Some of these results are doubtful; see the notes after them.", "values": {"largest_longitudinal_e_C_per_m2": 0.06, "largest_longitudinal_d_pC_per_N": 0.1, "largest_shear_d_pC_per_N": 0.2, "size_of_hydrostatic_d_pC_per_N": 0.0, "largest_longitudinal_g_mV_m_per_N": 2.3, "largest_thickness_coupling_k2_percent": 0.0, "largest_shear_thickness_coupling_k2_percent": 0.0, "largest_clamped_film_e31f_C_per_m2": 0.05, "largest_harvesting_figure_GPa": 0.0, "e_C_per_m2": {"e14": -0.05}, "d_pC_per_N": {"d14": -0.2}, "elastic_constants_GPa": {"C11": 364, "C12": 157, "C44": 227}}, "structure": {"cell": {"a": 3.796}, "sites": [["Be", "4a", 0, 0, 0], ["O", "4c", 0.25, 0.25, 0.25]], "relaxed_in": "r²SCAN", "starting_structure": "a calculated one from the Alexandria database"}, "ground_state": {"method": "r²SCAN", "program": "dft", "energy_above_hull_meV_per_atom": 7, "magnetic_order": "none"}, "notes_on_the_results": {"notes": ["The longitudinal e is largest in size along [111], at −0.06 C/m². Of that, −0.72 comes from the electrons with the atoms held, and +0.66 from the atoms' shifts, which follow the vibration at 727 cm⁻¹ (64% Be and 36% O, by kinetic energy).", "A plate's most nearly longitudinal thickness vibration has a coupling k² of under 0.1%, however the plate is cut. A shear thickness vibration's k² is under 0.1% in any cut.", "In a film that its substrate holds in the plane, the transverse coefficient e₃₁,f, which is the charge on its faces for a stretch in the plane, is up to 0.05 C/m² in size, with the film's normal along [001]. With that normal, e₃₁,f is −0.05 C/m² for a stretch along (x, y, z) = (0.71, 0.71, 0.00), against +0.05 for one across that. Of the −0.05, −0.63 comes from the electrons with the atoms held, and +0.58 from the atoms' shifts, which follow the vibration at 727 cm⁻¹ (64% Be and 36% O, by kinetic energy). The harvesting figure e₃₁,f²/ε is under 0.1 GPa.", "In size, the largest longitudinal d is 0.1 pC/N, along [111]. The largest voltage coefficient g of a plate with electrodes on its faces, which is d over the free crystal's permittivity, both along its normal, is 2.3 mV m/N, along [111]. The largest shear coefficient of any cut is 0.2 pC/N in size, with the field along [001], and the shear in the plane normal to the field. The crystal isn't polar, so an equal pressure on all sides gives no polarisation.", "No total e here reaches 0.1 C/m², and two programs' values can differ by 0.02 C/m², so e and the figures that follow from it are rough.", "The remaining notes are on the crystal's structure and ground state.", "The crystal lies 7 meV per atom above another structure of this formula, a measured one (COD 9008861) in space group P6_3mc."]}, "run_times": {"this_property": ["r²SCAN DFPT Γ-point phonons, permittivity and Born charges with their ground state (2 atoms, 9×9×9 k-mesh, further k-points of its own for the field's response): 6 s on 4 vCPUs (AMD EPYC).", "r²SCAN single point with Berry-phase polarisation, 3 runs (2 atoms, 9×9×9 k-mesh): 2 to 3 s each on 4 vCPUs (AMD EPYC), summing to 8 s.", "Together these used 56 vCPU-seconds."]}}